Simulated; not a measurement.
{"formula": "Sn3N4", "space_group": "Fd-3m", "property": "the elastic constants, and the bulk, shear and Young's moduli", "method": {"name": "small strains, starting from the crystal as relaxed in AM05", "program": "VASP 6.6.1", "run_in": "AM05", "as_run": ["VASP strained the relaxed crystal, in AM05."], "in_general": "The cell is strained slightly along each independent direction, its atoms are relaxed, and the elastic constants are read from the stresses, in the ground state's own method and magnetic order. The moduli are Hill's means for a dense polycrystal at 0 K. They say how a perfect crystal gives at first, and nothing of when it yields or breaks. Our DFT code, VASP or ABINIT gives the forces and stresses, and our own scripts fit the constants to them. Outside our DFT code they also relax the atoms, and they correct VASP's stress for its cutoff."}, "notes": ["VASP strained the relaxed crystal, in AM05."], "values": {"bulk_modulus_in_GPa": 176, "shear_modulus_in_GPa": 99, "Young's_modulus_in_GPa": 251}, "structure": {"origin_choice": 2, "cell": {"a": 9.035}, "sites": [["Sn", "8a", 0.125, 0.125, 0.125], ["Sn", "16d", 0.5, 0.5, 0.5], ["N", "32e", 0.2589, 0.2589, 0.2589]], "relaxed_in": "AM05", "starting_structure": "a calculated one from the Materials Project"}, "notes_on_the_results": {"notes": ["Elastic constants in GPa (atoms relaxed under strains of about 1%): C₁₁ = 264, C₁₂ = 132, C₄₄ = 131.", "A polycrystal, by Hill's mean: bulk modulus 176 GPa, shear modulus 99.4 GPa, Young's modulus 251 GPa, Poisson's ratio 0.26."]}, "run_times": {"this_calculation": ["The learned potential PET-OMat, finite-difference Hessian to precondition DFT's relaxation, 2 runs (14 atoms): 9 to 10 s each on 4 vCPUs (Intel Xeon).", "VASP, AM05 relaxation in a fixed cell for the elastic constants, 2 runs (14 atoms, 7×7×7 k-mesh, 3 steps): 5.8 to 6.4 min each on 16 vCPUs (AMD EPYC).", "Together these used 3.3 vCPU-hours."]}}